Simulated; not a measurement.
{"formula": "CoPt3", "space_group": "Pmmm", "property": "orbital make-up of the electronic states", "method": {"name": "r²SCAN, with Löwdin's projections of the states", "program": "our DFT code", "known_error": "In our tests on 61 crystals, our DFT code and VASP agreed within 0.05 eV on a centre and 1 point on a share nine times in ten, but another choice of orbitals often changes a share by 10 to 60% of itself, and typically moves a centre by 0.1 eV, or by 0.3 for an early metal's d and 0.7 for a metal's p."}, "notes": ["Our DFT code projects the states on free atoms' orbitals, made orthogonal by Löwdin's method, and our own script averages over energy, so counts and shares are approximate.", "A shell's centre is the mean energy of the middle 80% of its filled states, over all its element's atoms, and its marks are the means around their 10% and 90% points. Its count includes its share of the bonds, so a formally empty shell has one too.", "Energies are from the Fermi level, and states are counted down to −12 eV. A shell may have gaps between its marks, so its centre is a mean and needn't be a level. Weight in a distant band can pull a mark far out, and the centre too.", "Densities of states are of both spins, and are converged to about 5%, except beside narrow peaks and in dips. Those at the Fermi level are averaged over about 0.1 eV, so beside a steep edge they take in its tail.", "The rest of the states lies in shells that aren't named, such as most elements' outer s, or in no orbital, as between the atoms. Most metals' empty p shells aren't projected on, so their neighbours' counts and shares take in part of that weight.", "These states are calculated without spin–orbit coupling, which would split Pt 5d.", "The remaining notes are on the crystal's structure and ground state.", "r²SCAN puts the magnetic metals Cr, Fe and Co too low in energy beside many of their compounds, so one that has been made can seem unstable, most of all where that element is among its competing phases.", "r²SCAN can give a metal moments that are too large, or that the real one lacks, and can choose the wrong order."], "structure": {"cell": {"a": 2.719, "b": 3.862, "c": 5.502}, "sites": [["Co", "1a", 0, 0, 0], ["Pt", "1c", 0, 0, 0.5], ["Pt", "2t", 0.5, 0.5, 0.2396]], "relaxed_in": "r²SCAN", "starting_structure": "a calculated one from the Alexandria database"}, "values": {"filled_shells": {"Co 3d": {"electrons_per_atom": 7.6, "centre_eV": -2.82, "lower_mark_eV": -5.1, "upper_mark_eV": -0.7}, "Pt 5d": {"electrons_per_atom": 9.0, "centre_eV": -3.51, "lower_mark_eV": -6.2, "upper_mark_eV": -0.8}}, "states_at_the_fermi_level_per_eV_per_atom": 0.87, "mean_states_per_eV_per_atom_in_ranges_from_the_fermi_level": {"−1.5 to 0 eV": 1.25, "−0.3 to 0 eV": 1.19, "0 to 0.3 eV": 0.8, "0 to 1.5 eV": 0.75}, "shares_at_the_fermi_level_percent": {"Pt 5d": 63, "Co 3d": 28, "the rest": 9}, "states_at_the_fermi_level_per_eV_per_atom_of_its_element": {"Co 3d": 0.97, "Pt 5d": 0.73}}, "ground_state": {"method": "r²SCAN", "program": "our DFT code", "energy_above_hull_meV_per_atom": 54, "magnetic_order": "ferromagnetic"}, "notes_on_the_results": {"notes": ["Within 1.5 eV of the Fermi level the density of states, per eV and atom and averaged over about 0.1 eV, is highest (1.43) at −0.30 eV. Within 1.5 eV of the Fermi level it is lowest (0.31) at the upper end of that range.", "The remaining notes are on the crystal's structure and ground state.", "The crystal lies 54 meV per atom above another structure of this formula, a measured one (COD 1524398) in space group Pm-3m."]}, "run_times": {"this_property": ["Our DFT code, r²SCAN single point with density of states (4 atoms, 819 k-points, 4,896-point k-mesh for the density of states, spin-polarised): 28 s on 16 vCPUs (AMD EPYC)."]}}